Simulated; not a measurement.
{"formula": "PbTe2", "space_group": "Pa-3", "property": "lattice thermal conductivity", "of": {"temperature_K": 300}, "method": {"name": "the phonons' Boltzmann equation with three-phonon, four-phonon and isotope scattering, and wave-like tunnelling between branches, on forces from r²SCAN+rVV10", "program": "The DFT code, phono3py 4.13 and FourPhonon 1.3, with our own scripts for the force constants", "known_error": "In our test of r²SCAN near 300 K on 7 crystals with such strongly damped phonons, it was typically a factor of 1.4 from the measured value, and mostly too low."}, "notes": ["The conductivity is a mean over directions, for the perfect lattice as it is at 0 K, whether or not that survives to this temperature.", "The force constants were fitted to the forces in 62 randomly displaced supercells, with Born charges found by perturbation theory with r²SCAN.", "The strongest bonds set the cubic forces' share, which says little of a loosely held atom.", "The carriers' medians are weighted by the heat that each mode carries, and that of the free path needn't be the product of the other two. These medians follow whichever modes still carry the heat, so more scattering can raise them.", "Branches are counted from the lowest at each wavevector.", "The phonons' mesh has 729 wavevectors, and a listed mode's share of the heat is that of all its equivalent wavevectors together. The modes nearest Γ also stand for the longer waves that the mesh misses, so their shares, and those of the lowest frequencies, depend on the mesh. The four-phonon rates are sampled at random, so the lifetime and share of a mode that is scattered mostly that way can be far off.", "Tunnelling between branches is in the conductivity, and is left out of the shares of the heat and of the medians.", "Wavevectors q are in the reciprocal axes of the conventional cell.", "The vibrations are calculated without spin–orbit coupling, which can shift them with such heavy atoms.", "The remaining notes are on the crystal's structure and ground state.", "Without spin–orbit coupling, the gap in r²SCAN+rVV10 of a compound of Pb, Bi or Po can be far wider than the real one, as it is in PbTe and Bi₂Te₃.", "With spin–orbit coupling a gap in r²SCAN+rVV10 is usually too narrow, so it needn't be nearer the real one than the gap without."], "caution": "Some of these results are doubtful; see the notes after them.", "structure": {"cell": {"a": 7.683}, "sites": [["Pb", "4a", 0, 0, 0], ["Te", "8c", 0.3964, 0.3964, 0.3964]], "relaxed_in": "r²SCAN+rVV10", "starting_structure": "a calculated one from the Alexandria database"}, "values": {"conductivity_W_per_m_K": 0.39, "isotopically_pure_conductivity_W_per_m_K": 0.39, "conductivity_in_100_nm_grains_W_per_m_K": 0.37, "frequency_below_which_heat_is_carried_in_100_nm_grains_cm-1": {"50%": 40, "90%": 81}, "percent_of_heat_by_the_lowest_three_branches_in_100_nm_grains": 28, "lattice_thermal_diffusivity_mm2_per_s": 0.36, "isochoric_heat_capacity_MJ_per_m3_K": 1.08, "heat_carriers": {"median_free_path_nm": 1.7, "median_speed_km_per_s": 0.99, "median_lifetime_ps": 1.6, "percent_of_heat_capacity_that_carries_half_the_heat": 8.2}, "frequency_below_which_heat_is_carried_cm-1": {"50%": 38, "90%": 80}, "percent_of_heat_by_frequency_cm-1": {"0 to 10": 9, "10 to 20": 26, "20 to 30": 9, "30 to 40": 7, "40 to 50": 16, "50 to 60": 6, "60 to 70": 10, "70 to 80": 7, "80 to 90": 6, "over 90": 4}, "percent_of_heat_by_branch": {"1": 7, "2": 11, "3": 13, "4": 4, "5": 5, "6": 1, "7 to 36": 58}, "modes_that_carry_the_most_heat": [{"branch": 3, "at": "q = (1/9, 1/9, 0)", "equivalent_wavevectors": 12, "frequency_cm-1": 17, "speed_km_per_s": 2.3, "lifetime_ps": 10, "percent_of_heat": 5.3}, {"branch": 3, "at": "q = (1/9, 0, 0)", "equivalent_wavevectors": 6, "frequency_cm-1": 13, "speed_km_per_s": 2.5, "lifetime_ps": 13, "percent_of_heat": 4.7}, {"branch": 5, "at": "q = (1/9, 1/9, 1/9)", "equivalent_wavevectors": 8, "frequency_cm-1": 20, "speed_km_per_s": 2.2, "lifetime_ps": 9.8, "percent_of_heat": 2.8}, {"branch": 2, "at": "q = (1/9, 1/9, 0)", "equivalent_wavevectors": 12, "frequency_cm-1": 8, "speed_km_per_s": 1.0, "lifetime_ps": 20, "percent_of_heat": 1.9}, {"branch": 2, "at": "q = (1/9, 0, 0)", "equivalent_wavevectors": 6, "frequency_cm-1": 4, "speed_km_per_s": 0.8, "lifetime_ps": 38, "percent_of_heat": 1.4}, {"branch": 2, "at": "q = (2/9, 0, 1/9)", "equivalent_wavevectors": 12, "frequency_cm-1": 11, "speed_km_per_s": 1.1, "lifetime_ps": 10, "percent_of_heat": 1.0}, {"branch": 1, "at": "q = (1/9, 0, 0)", "equivalent_wavevectors": 6, "frequency_cm-1": 4, "speed_km_per_s": 0.72, "lifetime_ps": 33, "percent_of_heat": 1.0}, {"branch": 2, "at": "q = (2/9, 1/9, 1/9)", "equivalent_wavevectors": 24, "frequency_cm-1": 11, "speed_km_per_s": 0.75, "lifetime_ps": 8.9, "percent_of_heat": 0.8}], "heat_capacity_weighted_anharmonic_linewidth_percent_of_frequency": 8.0, "cubic_forces_at_classical_thermal_displacements_percent_of_harmonic": 28, "four_phonon_percent_of_heat_carrying_phonons_scattering": 17, "tunnelling_percent_of_conductivity": 37}, "ground_state": {"method": "r²SCAN+rVV10", "program": "dft", "energy_above_hull_meV_per_atom": 69, "magnetic_order": "none"}, "notes_on_the_results": {"notes": ["The conductivity would be 16% higher without four-phonon scattering, and 2% lower in the relaxation-time approximation.", "Our own correction for the longest sound waves, which phono3py's mesh samples poorly, gives 4% of the conductivity.", "The grains' walls are taken to scatter every phonon. The conductivity in grains includes 0.14 W/(m K) of tunnelling, which was calculated again with the walls' scattering added to the modes' widths.", "Tunnelling isn't calculated again for the mean values without four-phonon scattering and with one isotope of each element, but is held at 0.14 W/(m K).", "By the fitted force constants, the lowest optical mode at Γ is 17 cm⁻¹, with 57% of its kinetic energy on Te and 43% on Pb; and the lowest mode of the waves that double the cell, at R, is 10 cm⁻¹, with 56% of its kinetic energy on Pb and 44% on Te. Under 40 cm⁻¹ the fit can be off by tens of cm⁻¹, and can hide a weak instability. A mode can be low because its atoms are heavy, so these shares needn't show which atom is held most loosely.", "At 300 K its phonons are strongly damped. Heat then also shifts their frequencies, which is left out, and can change the value by a third or more.", "A separate calculation of its harmonic spectrum, by frozen waves, found no imaginary mode at its own wavevectors.", "The remaining notes are on the crystal's structure and ground state.", "Another structure of this formula, one built by analogy with a form of PbSe₂, in space group I4/mcm, lies 19 meV per atom below the crystal.", "Spin–orbit coupling takes the ground state's density of states at the Fermi level from 0.00 to 0.04 per eV per atom."]}, "run_times": {"this_property": ["Drawing of randomly displaced supercells: 1 s on 4 vCPUs (AMD EPYC).", "r²SCAN+rVV10 single point, 66 runs: from 25 s (36 atoms, 18 k-points) to 1.8 min (60 atoms, 24 k-points) on 16 vCPUs, summing to 62 min.", "r²SCAN DFPT permittivity and Born charges with their ground state (12 atoms, 5×5×5 k-mesh, further k-points of its own for the field's response): 99 s on 16 vCPUs (AMD EPYC).", "phono3py and FourPhonon, phonon Boltzmann transport with three-phonon scattering and randomly sampled four-phonon processes, after a fit of force constants to given forces (12 atoms, 729 three-phonon q-points): 89 s on 16 vCPUs (AMD EPYC).", "Together these used 17 vCPU-hours."]}}